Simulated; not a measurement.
{"title": "Further dissociation, on bare Mo(110): first AlMe₃ monomer dissociates at its bond to Me; and in this step the fragment gives Me to the face", "sort": "further dissociation", "process": "Steps of this sort occur in chemical vapour and atomic layer deposition. These molecules and this surface are one of many combinations that were calculated for comparison, and need not be a working process.", "equation": "AlMe₂* → AlMe* + Me*", "notation": "A star marks what is bound to the surface. Me is methyl.", "surface": "bare Mo(110), carrying the product of AlMe₃ → AlMe₂* + Me*. Its Al atom is bonded to three Mo of the face's own", "molecules": ["AlMe₃, trimethylaluminium (TMA)"], "series": [{"series": "on several surfaces: first AlMe₃ monomer dissociates at its bond to Me; and in this step the fragment gives Me to the face", "what_changes": "the surface", "here": "bare Mo(110)"}, {"series": "on bare Mo(110): AlMe₃ monomer loses one Me after another, the first as it arrives from the gas", "what_changes": "the number of ligands already lost", "here": 1}], "method": {"slab": "The slab was cut from the bulk crystal, with 4 atomic layers. The lowest 2 are held at the bulk's places. The cell has r²SCAN+rVV10's own lattice constants. For this record DFT relaxed all but the 32 held atoms of the slab's 77 (AlMo₆₄C₃H₉), in a periodic cell of 10.89 by 10.89 Å at 109° (1.12 nm²) that is 25 Å high.", "dft": "Plane-wave PAW DFT in our DFT code, with a cutoff of 510 eV (around which the plane waves fade out), a 3×3 mesh of k-points centred on Γ, Gaussian smearing of 0.2 eV and a dipole correction. Structures were converged on r²SCAN+rVV10's own forces, to 0.03 eV/Å unless a doubt says otherwise, by our optimiser, in which a learned potential only chooses the next point. Each energy is then a single point with a search for lower electronic states, magnetic ones included. The values in rev-vdW-DF2 and RPBE are such single points on r²SCAN+rVV10's structures, and not those methods' own minima or saddles. RPBE has no dispersion term, so can put a state that dispersion binds, as it does a large adsorbed molecule, far too high.", "search": "Paths were searched with the potential PET-MAD (PET-MAD-S 1.6, learned from r²SCAN without spin), with D3(BJ) added. From 6 choices of reacting atoms it relaxed 192 poses with the bonds half made, tried to climb from 26 of them to saddles, and drove the bonds from 20 other starts, and found 26 paths, repeats included. The choices were of these sorts: towards a Mo atom bonded to one Al, one C and ten Mo; towards a Mo atom bonded to ten Mo; towards a Mo atom bonded to one C and ten Mo; towards a Mo atom bonded to one Al and ten Mo. A second learned potential made 139 further searches for saddles. 7 of the lowest paths were then tried in DFT. The record gives one that runs downhill from the gas if there is one, and otherwise the lowest, preferring those without side reactions. Each saddle has a negative curvature in DFT, and was followed down on both sides. A lower path, or another reaction altogether, may exist.", "zero_point_terms": "They are harmonic, from the vibrations of 13 atoms at and around the reacting bonds, with all the others held. Each is for r²SCAN+rVV10's own states, and needn't suit a method whose value is between others.", "warnings": "The optimiser's points go through the program's interface for dynamics, which can warn of a trajectory's energy whenever the search jumps to an unrelated structure. A real change of electronic state at a given structure shows against its single point, and is then listed as a doubt."}, "known_errors": ["This sort of step hasn't been checked against measurements. Where 17 of our saddles' energies from the gas were set against experiments, mostly for small molecules on silicon and metals, r²SCAN+rVV10 was off by 0.38 eV on average (70% of their mean size), and too low in 16. On the same structures the error was 0.30 eV (55%) in rev-vdW-DF2, 0.28 eV (51%) in RPBE.", "In 97 random steps of this kind, searched with one potential, a second search with twice the tries found a path more than 0.1 eV lower, or one with no barrier, in 16, where barriers averaged 0.9 eV. Three slower ones hadn't ended, and neither search can find a mechanism that wasn't among its routes.", "On our structures, mostly of non-metals, VASP's single points repeated 133 of r²SCAN+rVV10's barriers to 0.008 eV on average (1% of their mean size), and 159 reaction energies to 0.012 eV (1%). A finer k-mesh moved such values by under 0.01 eV on average (under 1%), and by 0.17 eV at most.", "Energies are electronic ones, extrapolated to no smearing, with no zero-point, thermal or entropy terms and no spin–orbit coupling. They hold for this slab and coverage, and the slab's size wasn't varied for this case."], "doubts": ["Some of these results are doubtful; see the notes after them."], "reacting_bonds": {"site_and_mechanism": "towards a Mo atom bonded to one Al, one C and ten Mo", "bonds_to_break": ["Al65–C66"]}, "outcome": "One saddle was found on the path.", "values": [{"quantity": "barrier", "definition": "The energy of the saddle less that of the surface before the step.", "eV": {"r²SCAN+rVV10": 0.02, "rev-vdW-DF2": 0.03, "RPBE": 0.07}, "agreement": "The slab's 2 methods with dispersion span 0.01 eV.", "zero_point_term_to_add_eV": {"r²SCAN+rVV10": -0.01}}, {"quantity": "reverse barrier", "definition": "The energy of the saddle less that of the path's end.", "eV": {"r²SCAN+rVV10": 0.31, "rev-vdW-DF2": 0.3, "RPBE": 0.22}, "agreement": "The slab's 2 methods with dispersion span 0.01 eV, or 3% of r²SCAN+rVV10's value.", "zero_point_term_to_add_eV": {"r²SCAN+rVV10": -0.01}}, {"quantity": "reaction energy", "definition": "The energy of the path's end less that of the surface before the step. It's negative where the step releases energy. The product is the minimum in which this path ends, and may not be the lowest.", "eV": {"r²SCAN+rVV10": -0.29, "rev-vdW-DF2": -0.27, "RPBE": -0.15}, "agreement": "The slab's 2 methods with dispersion agree on the sign, and span 0.02 eV, or 7% of r²SCAN+rVV10's value. RPBE, without dispersion, has the same sign as r²SCAN+rVV10.", "zero_point_term_to_add_eV": {"r²SCAN+rVV10": 0.0}}, {"quantity": "reaction energy to the lowest product found", "definition": "The same equation's energy, to the lowest product of a separate search over sites and conformers, which a learned potential proposed and DFT relaxed. No path to that product was calculated. This case's series take this value. Its route or site, before it relaxed: towards a Mo atom bonded to one Al, one C and ten Mo. In it Al65 is bonded to C74, Mo63, Mo52, Mo51 and Mo64; C66 is bonded to H69, H67, H68, Mo49, Mo53 and Mo52.", "eV": {"r²SCAN+rVV10": -0.78, "rev-vdW-DF2": -0.7, "RPBE": -0.55}, "agreement": "The slab's 2 methods with dispersion agree on the sign, and span 0.08 eV, or 10% of r²SCAN+rVV10's value. RPBE, without dispersion, has the same sign as r²SCAN+rVV10."}], "rate_constants": {"about": "log₁₀ of rates in s⁻¹ over one saddle at one site, by harmonic transition-state theory. Each takes its method's energies, and r²SCAN+rVV10's quantum vibrations of the atoms that the zero-point terms cover, with those under 50 cm⁻¹ raised to that. The spread is that of the methods with dispersion. It isn't the whole error, since tunnelling, other paths, anharmonic motion and the other atoms' entropy are left out. None is given where a barrier is too low for the theory, or from a molecule that the method binds by under 3kT. They haven't been checked against measurements, and aren't rates of growth or etching.", "tables": [{"of": "Backwards from the path's end over the saddle.", "rates": [{"celsius": 100, "log10_per_second": {"r²SCAN+rVV10": 8.7, "rev-vdW-DF2": 8.7, "RPBE": 9.9}, "spread_in_decades": 0.0}, {"celsius": 200, "log10_per_second": {"r²SCAN+rVV10": 9.6, "rev-vdW-DF2": 9.6, "RPBE": 10.5}, "spread_in_decades": 0.0}, {"celsius": 300, "log10_per_second": {"r²SCAN+rVV10": 10.2, "rev-vdW-DF2": 10.2, "RPBE": 10.9}, "spread_in_decades": 0.0}, {"celsius": 400, "log10_per_second": {"r²SCAN+rVV10": 10.6, "rev-vdW-DF2": 10.6, "RPBE": 11.2}, "spread_in_decades": 0.0}]}]}, "states": {"about": "All of these are r²SCAN+rVV10's, unless a key names another method. An atom's number is its place in the cell, and a bonded neighbour is any atom within about 1.3 times the sum of the covalent radii, which at a saddle can be a mere contact. Energies count from the surface before the step, with any arriving gas far away. An imaginary wavenumber is from DFT's curvature along a direction that the optimiser's model gave, so its size is a lower limit. The dipole is the whole cell's, and is positive where its positive end is on top.", "in_order": [{"state": "the surface before the step", "is": "a minimum", "energy_eV": 0.0, "lengths_Å": {"Al65–C66": 2.06}, "bonded_neighbours_Å": {"Al65": "C74 1.96, C66 2.06, Mo52 2.66, Mo63 2.70, Mo51 2.90, Mo64 3.26", "C66": "H69 1.10, H68 1.10, H67 1.11, Al65 2.06, Mo52 2.52"}, "bader_charges_e": {"Al65": 1.61, "C66": -0.76}, "work_function_eV": 4.29, "dipole_e_Å": 0.34}, {"state": "the path's start", "is": "a minimum", "energy_eV": 0.0, "lengths_Å": {"Al65–C66": 2.05}}, {"state": "the saddle", "is": "a saddle", "energy_eV": 0.02, "lengths_Å": {"Al65–C66": 2.14}, "imaginary_wavenumber_per_cm": 139, "bonded_neighbours_Å": {"Al65": "C74 1.96, C66 2.14, Mo52 2.61, Mo63 2.70, Mo51 2.88, Mo64 3.22", "C66": "H68 1.09, H69 1.10, H67 1.10, Al65 2.14, Mo52 2.46"}, "bader_charges_e": {"Al65": 1.55, "C66": -0.69}, "work_function_eV": 4.27, "dipole_e_Å": 0.35}, {"state": "the path's end", "is": "a minimum", "energy_eV": -0.29, "lengths_Å": {"Al65–C66": 3.01}, "bonded_neighbours_Å": {"Al65": "C74 1.96, Mo63 2.60, Mo52 2.70, Mo51 2.79, Mo64 3.22", "C66": "H69 1.09, H68 1.10, H67 1.14, Mo52 2.33, Mo49 2.38"}, "bader_charges_e": {"Al65": 1.29, "C66": -0.49}, "work_function_eV": 4.26, "dipole_e_Å": 0.35, "other_bonds_since_the_reactants": "Mo49–C66 and Mo49–H67 formed"}]}, "structures": {"about": "Positions in Å of the reacting groups and the atoms that hold them, with the vacuum along +z. The slab is periodic in its plane, so two bonded atoms may be printed a cell apart. The minima and saddles are r²SCAN+rVV10's.", "the path's start": "Mo49 3.63 5.16 12.56; Mo51 5.43 0.00 12.60; Mo52 4.56 2.58 12.72; Mo63 2.69 -0.02 12.58; Mo64 1.84 2.52 12.64; Al65 3.80 1.07 14.77; C66 4.45 2.96 15.22; H67 4.85 3.84 14.68; H68 5.24 2.70 15.93; H69 3.59 3.34 15.78; C74 3.36 0.22 16.49", "the saddle": "Mo49 3.62 5.15 12.58; Mo51 5.44 0.01 12.61; Mo52 4.56 2.59 12.69; Mo63 2.69 -0.02 12.58; Mo64 1.82 2.52 12.63; Al65 3.84 1.14 14.73; C66 4.32 3.20 15.06; H67 4.35 4.24 14.68; H68 5.23 3.12 15.67; H69 3.46 3.21 15.75; C74 3.66 0.49 16.57", "the path's end": "Mo49 3.61 5.14 12.65; Mo51 5.44 0.03 12.65; Mo52 4.55 2.66 12.70; Mo63 2.69 -0.04 12.55; Mo64 1.84 2.51 12.63; Al65 3.79 0.98 14.68; C66 4.25 3.95 14.61; H67 4.14 5.09 14.64; H68 5.22 3.85 15.11; H69 3.47 3.63 15.31; C74 3.63 1.15 16.62"}, "notes_on_the_results": {"doubts": ["The prepared surface is metastable. In r²SCAN+rVV10 the step before also gave a product 0.26 eV lower, in which a further proton or ligand had moved."]}, "run_times": ["search for the lowest product with the learned potential PET-MAD and D3(BJ), 2 runs (77 atoms): 182 to 330 s each on 16 vCPUs (AMD EPYC).", "first guesses at the step's saddles with the learned potential PET-MAD and D3(BJ), 2 runs (77 atoms): 197 to 274 s each on 16 vCPUs (AMD EPYC, Intel Xeon).", "relaxations with a learned potential, and not DFT, 2 runs (77 atoms): 17 to 25 s each on one shared H100.", "checks of the proposed structures with the learned potential PET-MAD and D3(BJ), 3 runs (77 atoms): 24 to 89 s each on 8 vCPUs (AMD EPYC).", "r²SCAN+rVV10 relaxation in our DFT code, with the learned potential PET-MAD choosing the steps, 10 runs (64 to 77 atoms): 116 to 339 s each on 16 vCPUs (AMD EPYC, Intel Xeon).", "r²SCAN+rVV10 single point in our DFT code, with a search for lower electronic states, 13 runs (64 to 77 atoms): 494 to 1,941 s each on 16 vCPUs (AMD EPYC, Intel Xeon).", "r²SCAN+rVV10 relaxation of a molecule in our DFT code, with the learned potential PET-MAD choosing the steps (13 atoms): 20 s on 8 vCPUs (AMD EPYC).", "r²SCAN+rVV10 single point of a molecule in our DFT code, with a search for lower electronic states (13 atoms): 33 s on 8 vCPUs (AMD EPYC).", "search for the step's paths with the learned potential PET-MAD and D3(BJ) (77 atoms): 1,322 s on 16 vCPUs (AMD EPYC).", "searches for saddles and their ends with a learned potential, and not DFT, 3 runs (77 atoms): 11 to 154 s each on one shared H100.", "turning groups about their bonds, with no energies: 2 s on 4 vCPUs (Intel Xeon).", "r²SCAN+rVV10 search for saddles and their ends in our DFT code, with the learned potential PET-MAD choosing the steps (77 atoms): 4,534 s on 16 vCPUs (Intel Xeon).", "rev-vdW-DF2 single point in our DFT code, with a search for lower electronic states, 2 runs (77 atoms): 401 to 426 s each on 16 vCPUs (AMD EPYC, Intel Xeon).", "RPBE single point in our DFT code, with a search for lower electronic states, 2 runs (77 atoms): 516 to 882 s each on 16 vCPUs (Intel Xeon).", "rev-vdW-DF2 single points on 2 structures in our DFT code, with a search for lower electronic states (77 atoms): 1,256 s on 16 vCPUs (Intel Xeon).", "RPBE single points on 2 structures in our DFT code, with a search for lower electronic states (77 atoms): 1,264 s on 16 vCPUs (Intel Xeon).", "r²SCAN+rVV10 force constants by finite differences in our DFT code, 3 runs (77 atoms): 2,647 to 3,351 s each on 16 vCPUs (AMD EPYC, Intel Xeon)."]}